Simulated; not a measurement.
{"formula": "LaBiO3", "space_group": "R3c", "property": "Seebeck coefficient against doping and temperature", "of": {"carriers": "electrons"}, "method": {"name": "Boltzmann equation at a constant relaxation time, on HSE06's bands with spin–orbit coupling, as our own script fitted them to its levels and r²SCAN's", "program": "The DFT code and BoltzTraP2 26.3.1"}, "notes": ["BoltzTraP2 interpolated the bands from 256 k-points that symmetry leaves distinct, and misses further points near the edges by about 3 meV.", "Each mass is that of one parabolic band with as many electrons and the same conductivity or Seebeck coefficient.", "The values without an axis are for grains of all orientations side by side.", "While one sign of carrier conducts, the coefficient depends on how the relaxation time changes with energy, and not on its length. The second set of values has scattering in proportion to the density of states, which in doped crystals missed measurements by more, nearly always falling short, and sometimes had the wrong sign.", "The highest power factor is sought among the dopings of 10¹⁷ to 10²¹ per cm³ that give the coefficient the carriers' own sign, and leave the Fermi level within 0.5 eV of the gap.", "Doping only moves the Fermi level in the static crystal's bands, which is crude at 10²¹ per cm³. Phonon drag and polarons are left out, and whether the crystal can be so doped or so heated isn't calculated.", "The remaining notes are on the crystal's structure and ground state.", "With spin–orbit coupling a gap in r²SCAN is usually too narrow, so it needn't be nearer the real one than the gap without."], "caution": "Some of these results are doubtful; see the notes after them.", "values": {"net_doping_per_cm3": [1e+18, 1e+19, 1e+20, 1e+21], "seebeck_coefficient_microvolt_per_K": {"300 K": [-653, -455, -263, -95], "600 K": [-731, -532, -335, -142], "900 K": [-764, -566, -367, -170]}, "seebeck_coefficient_with_scattering_by_density_of_states_microvolt_per_K": {"300 K": [-572, -376, -195, -82], "600 K": [-691, -494, -299, -127], "900 K": [-741, -542, -345, -156]}, "seebeck_coefficient_by_axis_microvolt_per_K": {"a": {"300 K": [-655, -458, -266, -97], "600 K": [-734, -536, -338, -146], "900 K": [-768, -569, -371, -173]}, "c": {"300 K": [-649, -451, -259, -89], "600 K": [-724, -525, -328, -135], "900 K": [-756, -558, -360, -162]}}, "conductivity_over_relaxation_time_1e18_per_ohm_m_s": {"300 K": [0.022, 0.22, 2.1, 18], "600 K": [0.018, 0.18, 1.7, 16], "900 K": [0.015, 0.15, 1.5, 14]}, "conductivity_over_relaxation_time_by_axis_1e18_per_ohm_m_s": {"a": {"300 K": [0.021, 0.21, 2.1, 18], "600 K": [0.018, 0.18, 1.8, 16], "900 K": [0.016, 0.16, 1.6, 15]}, "c": {"300 K": [0.022, 0.22, 2.1, 17], "600 K": [0.017, 0.17, 1.7, 15], "900 K": [0.014, 0.14, 1.4, 13]}}, "fermi_level_above_the_conduction_band_bottom_eV": {"300 K": [-0.13, -0.07, 0.0, 0.09], "600 K": [-0.32, -0.2, -0.08, 0.07], "900 K": [-0.53, -0.35, -0.17, 0.04]}, "conductivity_mass_in_electron_masses": {"300 K": [1.3, 1.3, 1.4, 1.6], "600 K": [1.6, 1.6, 1.6, 1.8], "900 K": [1.8, 1.8, 1.9, 2.0]}, "seebeck_mass_in_electron_masses": {"300 K": [3.4, 3.5, 3.5, 3.4], "600 K": [3.1, 3.1, 3.1, 2.8], "900 K": [2.7, 2.7, 2.7, 2.4]}, "highest_power_factor_over_relaxation_time_1e10_W_per_m_K2_s": {"300 K": 19, "600 K": 34, "900 K": 41}, "doping_at_that_power_factor_per_cm3": {"300 K": 4e+20, "600 K": 7e+20, "900 K": 8e+20}, "seebeck_coefficient_at_that_power_factor_microvolt_per_K": {"300 K": -155, "600 K": -177, "900 K": -186}, "gap_of_these_bands_eV": 3.91}, "structure": {"cell": {"a": 6.343, "c": 14.748}, "sites": [["La", "6a", 0, 0, 0], ["Bi", "6a", 0, 0, 0.2247], ["O", "18b", 0.0137, 0.27, 0.1279]], "relaxed_in": "r²SCAN", "starting_structure": "a calculated one from the Materials Project"}, "ground_state": {"method": "r²SCAN", "program": "dft", "energy_above_hull_meV_per_atom": 83, "magnetic_order": "none"}, "notes_on_the_results": {"notes": ["The bands are r²SCAN's, corrected by a fit to HSE06's own levels at 61 k-points. Near the edges the fit misses a point that is left out of it by about 10 meV, on average.", "The bands have a gap of 3.91 eV, against a gap of 3.24 eV in r²SCAN with spin–orbit coupling. HSE06 places f bands only roughly, so these results would be unreliable if the narrow f bands of La lay near a band edge, which this calculation doesn't tell.", "Within 0.3 eV of their bottom, the conduction bands have minima at a point near k = (0.11, 0.44, 1) (6 valleys, in one spin–orbit branch) and at a point near k = (0.08, 0.07, 0.01) (one valley, in one spin–orbit branch, 0.03 eV higher). Here k is in the reciprocal axes of the conventional cell. Near the valence band's top the fit misses one of HSE06's own levels by 55 meV. Valleys with a barrier of under 15 meV between them count as one. Where the coupling parts the spins, a valley that is named for a point may lie beside it.", "The remaining notes are on the crystal's structure and ground state.", "Without spin–orbit coupling, a wide gap in r²SCAN of an oxide of Bi is typically within about 10% of the measured edge of absorption."], "on_the_method": {"known_error": "In our only tests with gaps over 1 eV in r²SCAN, on three oxides and TiCoSb, whose gaps reach 2.2 eV, it fell short of all 14 measured coefficients, typically by a third."}}, "run_times": {"this_property": ["r²SCAN+SOC single point with band energies, 6 runs (10 atoms, 4×4×4 k-mesh): from 13 s (bands at 25 k-points) to 33 s (bands at 87 k-points) on 16 vCPUs (AMD EPYC), summing to 2.1 min.", "r²SCAN+SOC single point with band energies (10 atoms, 4×4×4 k-mesh, bands at 6 k-points): 30 s on 4 vCPUs (AMD EPYC).", "Gaussian-process model of a hybrid's correction to the bands, 4 runs: 2 to 3 s each on 4 vCPUs (AMD EPYC), summing to 9 s.", "HSE06+SOC single point with band energies, 3 runs (10 atoms, 3×3×3 k-mesh, light settings): from 2.2 min (bands at 17 k-points) to 2.9 min (bands at 21 k-points) on 16 vCPUs (AMD EPYC), summing to 7.9 min.", "BoltzTraP2, band interpolation and Boltzmann transport (10 atoms, 12 bands, 256 irreducible k-points): 7 s on 4 vCPUs (AMD EPYC).", "BoltzTraP2, band interpolation and search for valleys (10 atoms, 12 bands, 256 irreducible k-points): 4 s on 4 vCPUs (AMD EPYC).", "Together these used 2.7 vCPU-hours."]}}